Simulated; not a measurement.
{"series": "GaN with 8 Mg on cation sites and 8 Si on cation sites, in a cell of 48 formula units, as a film", "what_changes": "the strain", "about": "These values are gathered from the members' own records, and the series may have further members that aren't given here. A pair of members is compared in the methods that have both. The methods disagree on it if two put it in opposite orders, each by more than any stated margin, and it's otherwise too close to tell if one is within that margin. Signs are counted likewise. A percentage is null where the mean size is within the margin. Agreement between methods doesn't show that they're right.", "quantities": [{"quantity": "the wurtzite phase's gap, in eV", "methods_and_checks": ["DFT, from structures that the learned potential PET-MAD proposed. Each semilocal functional has its own relaxations, and any other method is a single point on those of r²SCAN+rVV10. A film is a bulk cell, strained from its own composition's stress-free wurtzite phase. The gap counts a defect's level. The nearest checks against measurements follow. The HSE06 gap, against AlScN, AlBN, AlYN and ZnMgO films: 12% off on 13 values (mark 10%); the changes are 39% off; 7 of 8 go the right way. This missed our marks."], "members": [{"member": "-2%", "r²SCAN+rVV10": 2.19, "r²SCAN": 2.19, "PBEsol": 1.68, "LDA": 1.9, "HSE06": 3.1}, {"member": "0%", "r²SCAN+rVV10": 2.13, "r²SCAN": 2.13, "PBEsol": 1.62, "LDA": 1.84, "HSE06": 3.03}, {"member": "2%", "r²SCAN+rVV10": 2.02, "r²SCAN": 2.01, "PBEsol": 1.53, "LDA": 1.74, "HSE06": 2.9}], "agreement": {"margin": 0.03, "all methods": {"on_each_member's_sign": {"agree": 3, "disagree": 0}, "on_each_pair's_order": {"agree": 3, "disagree": 0}}, "r²SCAN against r²SCAN+rVV10": {"on_each_member's_sign": {"agree": 3, "disagree": 0}, "on_each_pair's_order": {"agree": 3, "disagree": 0}, "mean_difference": -0.00333, "mean_absolute_difference_as_percent_of_the_mean_size": 0.2, "mean_absolute_difference_in_changes_between_members_as_percent_of_their_mean_size": 5.9}, "PBEsol against r²SCAN+rVV10": {"on_each_member's_sign": {"agree": 3, "disagree": 0}, "on_each_pair's_order": {"agree": 3, "disagree": 0}, "mean_difference": -0.503, "mean_absolute_difference_as_percent_of_the_mean_size": 23.8, "mean_absolute_difference_in_changes_between_members_as_percent_of_their_mean_size": 11.8}, "LDA against r²SCAN+rVV10": {"on_each_member's_sign": {"agree": 3, "disagree": 0}, "on_each_pair's_order": {"agree": 3, "disagree": 0}, "mean_difference": -0.287, "mean_absolute_difference_as_percent_of_the_mean_size": 13.6, "mean_absolute_difference_in_changes_between_members_as_percent_of_their_mean_size": 5.9}, "HSE06 against r²SCAN+rVV10": {"on_each_member's_sign": {"agree": 3, "disagree": 0}, "on_each_pair's_order": {"agree": 3, "disagree": 0}, "mean_difference": 0.897, "mean_absolute_difference_as_percent_of_the_mean_size": 42.4, "mean_absolute_difference_in_changes_between_members_as_percent_of_their_mean_size": 17.6}}}, {"quantity": "the barrier to uniform reversal by the layered hexagonal structure, in meV per formula unit", "methods_and_checks": ["DFT, from structures that the learned potential PET-MAD proposed. Each semilocal functional has its own relaxations, and any other method is a single point on those of r²SCAN+rVV10. A film is a bulk cell, strained from its own composition's stress-free wurtzite phase. A barrier is its top over the starting state, so it leaves out the larger climb from any lower structure on the way. Barriers have no measured values. The nearest checks against measurements follow, for r²SCAN+rVV10. The steepest slope of a uniform reversal's energy against its polarisation, in stress-free cells, against alloy films' coercive fields: 4.0 times as large on 9 values (mark 50%). This missed our marks. In clamped AlScN it's 6 times. Films switch by nuclei and moving walls. That slope's relative changes, against those of coercive fields: the changes are 39% off; 12 of 14 go the right way. This met our marks."], "members": [{"member": "-2%", "r²SCAN+rVV10": 620.6, "r²SCAN": 605.0, "PBEsol": 591.4, "LDA": 619.7, "HSE06": 616.3}, {"member": "0%", "r²SCAN+rVV10": 526.7, "r²SCAN": 522.7, "PBEsol": 498.3, "LDA": 517.3, "HSE06": 530.8}, {"member": "2%", "r²SCAN+rVV10": 431.5, "r²SCAN": 434.2, "PBEsol": 405.1, "LDA": 417.8, "HSE06": 439.6}], "agreement": {"margin": 2.0, "all methods": {"on_each_member's_sign": {"agree": 3, "disagree": 0}, "on_each_pair's_order": {"agree": 3, "disagree": 0}}, "r²SCAN against r²SCAN+rVV10": {"on_each_member's_sign": {"agree": 3, "disagree": 0}, "on_each_pair's_order": {"agree": 3, "disagree": 0}, "mean_difference": -5.63, "mean_absolute_difference_as_percent_of_the_mean_size": 1.4, "mean_absolute_difference_in_changes_between_members_as_percent_of_their_mean_size": 9.7}, "PBEsol against r²SCAN+rVV10": {"on_each_member's_sign": {"agree": 3, "disagree": 0}, "on_each_pair's_order": {"agree": 3, "disagree": 0}, "mean_difference": -28.0, "mean_absolute_difference_as_percent_of_the_mean_size": 5.3, "mean_absolute_difference_in_changes_between_members_as_percent_of_their_mean_size": 1.5}, "LDA against r²SCAN+rVV10": {"on_each_member's_sign": {"agree": 3, "disagree": 0}, "on_each_pair's_order": {"agree": 3, "disagree": 0}, "mean_difference": -8.0, "mean_absolute_difference_as_percent_of_the_mean_size": 1.5, "mean_absolute_difference_in_changes_between_members_as_percent_of_their_mean_size": 6.8}, "HSE06 against r²SCAN+rVV10": {"on_each_member's_sign": {"agree": 3, "disagree": 0}, "on_each_pair's_order": {"agree": 3, "disagree": 0}, "mean_difference": 2.63, "mean_absolute_difference_as_percent_of_the_mean_size": 1.0, "mean_absolute_difference_in_changes_between_members_as_percent_of_their_mean_size": 6.6}}}, {"quantity": "the barrier on the lowest free path found, in meV per formula unit", "methods_and_checks": ["DFT, from structures that the learned potential PET-MAD proposed. Each semilocal functional has its own relaxations, and any other method is a single point on those of r²SCAN+rVV10. A film is a bulk cell, strained from its own composition's stress-free wurtzite phase. A barrier is its top over the starting state, so it leaves out the larger climb from any lower structure on the way. On a free path the rows of atoms needn't reverse in step, so its barrier depends on the cell's size. The main method is r²SCAN+rVV10. The other methods have only the saddle that is highest in the main one. Barriers have no measured values. The nearest checks against measurements follow, for r²SCAN+rVV10. The steepest slope of a uniform reversal's energy against its polarisation, in stress-free cells, against alloy films' coercive fields: 4.0 times as large on 9 values (mark 50%). This missed our marks. In clamped AlScN it's 6 times. Films switch by nuclei and moving walls. That slope's relative changes, against those of coercive fields: the changes are 39% off; 12 of 14 go the right way. This met our marks."], "members": [{"member": "-2%", "r²SCAN+rVV10": 113.2, "r²SCAN": 107.3, "PBEsol": 106.5, "LDA": 113.2, "HSE06": 105.3}, {"member": "0%", "r²SCAN+rVV10": 101.2, "r²SCAN": 95.9, "PBEsol": 93.9, "LDA": 99.9, "HSE06": 93.8}, {"member": "2%", "r²SCAN+rVV10": 94.7, "r²SCAN": 90.4, "PBEsol": 87.8, "LDA": 93.0, "HSE06": 88.8}], "agreement": {"margin": 2.0, "all methods": {"on_each_member's_sign": {"agree": 3, "disagree": 0}, "on_each_pair's_order": {"agree": 3, "disagree": 0}}, "r²SCAN against r²SCAN+rVV10": {"on_each_member's_sign": {"agree": 3, "disagree": 0}, "on_each_pair's_order": {"agree": 3, "disagree": 0}, "mean_difference": -5.17, "mean_absolute_difference_as_percent_of_the_mean_size": 5.0, "mean_absolute_difference_in_changes_between_members_as_percent_of_their_mean_size": 8.6}, "PBEsol against r²SCAN+rVV10": {"on_each_member's_sign": {"agree": 3, "disagree": 0}, "on_each_pair's_order": {"agree": 3, "disagree": 0}, "mean_difference": -6.97, "mean_absolute_difference_as_percent_of_the_mean_size": 6.8, "mean_absolute_difference_in_changes_between_members_as_percent_of_their_mean_size": 3.2}, "LDA against r²SCAN+rVV10": {"on_each_member's_sign": {"agree": 3, "disagree": 0}, "on_each_pair's_order": {"agree": 3, "disagree": 0}, "mean_difference": -1.0, "mean_absolute_difference_as_percent_of_the_mean_size": 1.0, "mean_absolute_difference_in_changes_between_members_as_percent_of_their_mean_size": 9.2}, "HSE06 against r²SCAN+rVV10": {"on_each_member's_sign": {"agree": 3, "disagree": 0}, "on_each_pair's_order": {"agree": 3, "disagree": 0}, "mean_difference": -7.07, "mean_absolute_difference_as_percent_of_the_mean_size": 6.9, "mean_absolute_difference_in_changes_between_members_as_percent_of_their_mean_size": 10.8}}}, {"quantity": "the polarisation that reverses by the layered hexagonal structure, in μC/cm²", "methods_and_checks": ["DFT, from structures that the learned potential PET-MAD proposed. Each semilocal functional has its own relaxations, and any other method is a single point on those of r²SCAN+rVV10. A film is a bulk cell, strained from its own composition's stress-free wurtzite phase. The nearest checks against measurements follow, for r²SCAN+rVV10. The polarisation, against the remanent one of AlScN, AlBN, AlYN, AlGdN, GaScN and ZnMgO films: 7% off on 15 values (mark 10%); the changes are 37% off; 6 of 6 go the right way. This met our marks."], "members": [{"member": "-2%", "r²SCAN+rVV10": 143.2, "r²SCAN": 142.3, "PBEsol": 142.6, "LDA": 145.6}, {"member": "0%", "r²SCAN+rVV10": 134.5, "r²SCAN": 133.9, "PBEsol": 134.0, "LDA": 136.7}, {"member": "2%", "r²SCAN+rVV10": 126.7, "r²SCAN": 126.4, "PBEsol": 126.2, "LDA": 128.6}], "agreement": {"margin": 0.3, "all methods": {"on_each_member's_sign": {"agree": 3, "disagree": 0}, "on_each_pair's_order": {"agree": 3, "disagree": 0}}, "r²SCAN against r²SCAN+rVV10": {"on_each_member's_sign": {"agree": 3, "disagree": 0}, "on_each_pair's_order": {"agree": 3, "disagree": 0}, "mean_difference": -0.6, "mean_absolute_difference_as_percent_of_the_mean_size": 0.4, "mean_absolute_difference_in_changes_between_members_as_percent_of_their_mean_size": 3.6}, "PBEsol against r²SCAN+rVV10": {"on_each_member's_sign": {"agree": 3, "disagree": 0}, "on_each_pair's_order": {"agree": 3, "disagree": 0}, "mean_difference": -0.533, "mean_absolute_difference_as_percent_of_the_mean_size": 0.4, "mean_absolute_difference_in_changes_between_members_as_percent_of_their_mean_size": 0.6}, "LDA against r²SCAN+rVV10": {"on_each_member's_sign": {"agree": 3, "disagree": 0}, "on_each_pair's_order": {"agree": 3, "disagree": 0}, "mean_difference": 2.17, "mean_absolute_difference_as_percent_of_the_mean_size": 1.6, "mean_absolute_difference_in_changes_between_members_as_percent_of_their_mean_size": 3.0}}}]}